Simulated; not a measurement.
{"formula": "Sr2Pd6Sb3", "space_group": "P-62m", "property": "Mössbauer parameters", "of": {"nucleus": "121Sb"}, "method": {"name": "r²SCAN", "program": "dft", "known_error": "In our tests its isomer shifts missed 16 measured ones by 0.5 mm/s on average, and its quadrupole couplings missed 83 measured ones of various elements, three of them Sb's, by 10% in the median."}, "notes": ["The parameters are for atoms at rest. Velocities are for the γ ray of 37.13 keV. The coupling is eQVzz, for the ground level's tabulated quadrupole moment Q of −543 mb (Stone, IAEA, INDC(NDS)-0833, 2021).", "The isomer shift is against InSb, from the density at the nucleus by a straight line that is fitted to the measured shifts of 16 sites. In our tests that line put InSb itself at +0.47 mm/s, and not at zero. How well it ranks similar crystals hasn't been tested.", "Spin–orbit coupling is left out, which can move the gradients at and beside Sb. In our tests it moved some heavy elements' by next to nothing, and Bi's in Bi₂Se₃ by over half."], "values": {"sites": {"Sb": {"isomer_shift_mm_per_s": 1.51, "quadrupole_coupling_mm_per_s": 1.85, "Vzz_1e21_V_per_m2": -4.21, "asymmetry": 0.28, "Vzz_axis": "at right angles to c"}}}, "structure": {"cell": {"a": 7.803, "c": 4.598}, "sites": [["Sr", "2c", "1/3", "2/3", 0], ["Pd", "3f", 0.2018, 0, 0], ["Pd", "3g", 0.7064, 0, 0.5], ["Sb", "3g", 0.3667, 0, 0.5]], "relaxed_in": "r²SCAN", "starting_structure": "a calculated one from the Alexandria database"}, "ground_state": {"method": "r²SCAN", "program": "dft", "energy_above_hull_meV_per_atom": 58, "magnetic_order": "none"}, "notes_on_the_results": {"notes": ["By Löwdin's projections, Sb's valence shell holds 1.47 s and 3.53 p electrons, of which the p orbital along the axis of Vzz holds 1.20 electrons, and the two across it 1.16 each on average. These counts move charge from anions to cations, so they compare only between sites with like neighbours, and to about 0.03 electron. In our tests an imbalance of under 0.2 electron followed the gradient poorly. In a few test crystals an s electron was worth about −19 mm/s of shift, and a p electron +1."]}, "run_times": {"this_property": ["r²SCAN single point with electric field gradients, 2 runs (11 atoms): 55 s (539 k-points) and 82 s (896 k-points) on 4 vCPUs (Intel Xeon).", "r²SCAN single point (11 atoms, 539 k-points): 80 s on 4 vCPUs (Intel Xeon).", "Together these used 14 vCPU-minutes."]}}